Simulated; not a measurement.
{"material": "Mo₃Si on InGaAs₂(001)", "family": "semiconductors under one contact", "design": {"semiconductor": "InGaAs2", "face": "(001)", "contact": "Mo3Si"}, "name": "Mo₃Si on InGaAs₂(001)", "semiconductor": "InGaAs2", "semiconductor_face": "(001)", "contact": "Mo3Si", "contact_structure": "A15", "contact_space_group": "Pm-3n", "spin": "none, so any magnetic order is left out", "terminating_element": null, "segregated_element": null, "method": "Periodic cells of alternating semiconductor and contact, each with two interfaces and its own orientation of the contact, which takes the strain. The learned potential PET-MAD chose each cell's endings and arrangement. Our DFT code then relaxed all but the semiconductor's middle in r²SCAN (PAW, 480 eV). A barrier joins r²SCAN's Fermi level to the bulk's HSE06 band edges through the electrostatic potential in that middle, with spin–orbit coupling in the valence edge. It and the interface energy are means of the cell's two interfaces. The interface energy is against the bulk semiconductor and the strained contact, whose strain energy is the learned potential's, at the chemical potentials given, which are in the middle of any range that is left free, and against the pure element for any added atoms. That with no reservoir has each cell at the potentials that favour it least, of those that the two crystals allow with the difference between the two mixed elements held as given. A relaxation has settled once its forces are under 0.12 eV/Å and the next step promises under 0.03 eV, or once they are under 0.35 eV/Å and two steps have gained under 0.03 eV.", "check_against_measurements": {"summary": "The calculated electron barriers were compared with 84 published values, for cleanly laid metals and a few silicides on 16 semiconductors, and their difference between two semiconductors under one contact was 0.42 eV off (root mean square), or 0.38 eV without two partly finished cases. Diamond, SiC, GaN and ZnO were then set aside, as their barriers had been 0.6 to 1.2 eV off in separate checks of changing the contact, and on the other eleven it was 0.30 eV off, against 0.58 eV for predicting none, with barriers that were 0.16 eV too low on average, and nearly 0.4 eV on ZnS, ZnTe and CdTe. The difference between two contacts on one III–V crystal was worse than predicting none, and so was that between two nitrides or other such compounds on Si or Ge. On Ge, counting a later comparison, six of the seven contacts that were calculated under 0.35 eV measure 0.49 to 0.60. The ordered alloys, InAs, GaSb, AlSb, AlP, BP, BAs, BeTe, CdSe, the polar faces of CdS, compound contacts on any of these but Si and Ge, hole barriers, interface energies and the effect of changing the face are unchecked.", "properties": {"electron barrier": {"bar": "missed, with an error in a change of 0.42 eV, against a bar of 0.40 and 1.50 for predicting no change, once two partly finished cases are counted", "least_change_taken_as_resolved": "0.45 eV"}}, "failed": {"a barrier's change between two contacts on one III–V crystal": "an error in a change of 0.22 eV, against a bar of 0.40 and 0.17 for predicting no change", "a barrier's change between two nitrides or other such compounds on Si or Ge": "an error in a change of 0.36 eV, against a bar of 0.40 and 0.26 for predicting no change"}}, "notes": ["with one cell, the barrier is that of the arrangement found, and another search could give a different one", "arsenic's chemical potential is against its layers as r²SCAN relaxed them, which lie much further apart than in grey arsenic", "every interface is clean and at 0 K; the search lets the outer 3 to 4 Å of each crystal mix, which for a reactive metal can take up most or all of the contact, as that may be only 11 Å thick", "the search is short and can miss the lowest arrangement, and the barriers have no image lowering or band bending", "the k-mesh is shifted to leave out the zone's centre, so states at a band's very edge aren't sampled; a negative barrier means that the Fermi level lies in the band, and its size is rough", "VASP supplied the band edges' small steps from the k-mesh to the true extrema, and the spin–orbit shift", "the two mixed elements' chemical potentials differ as the energies of formation of InAs and GaAs do, or as nearly as the contact allows", "InGaAs₂ is an ordered crystal, which stands for the alloy with equal parts"], "caution": "Some of these results are doubtful; see the notes after them.", "electron_barrier_eV": -0.05, "hole_barrier_eV": 0.56, "hse06_band_gap_eV": 0.52, "interface_energy_J_per_m2": 1.19, "interface_energy_with_no_reservoir_J_per_m2": 1.66, "values_are": "means over the cells", "cells_without_a_result": 0, "barrier_standard_error_eV": 0.14, "barrier_standard_error_is": "from the 0.14 eV by which such a contact's cells usually scatter", "chemical_potentials_against_the_elements_eV": {"In": -0.36, "Ga": -0.49, "As": -0.36, "Mo": -0.22, "Si": -0.66}, "cells": [{"contact_face": "(110)", "contact_strains_percent": [4.2, -1.8], "area_angstrom2": 103.5, "formula": "As54Ga24In24Mo72Si18", "electron_barrier_eV": -0.05, "hole_barrier_eV": 0.56, "interface_energy_J_per_m2": 1.19, "rough_electron_barriers_at_the_semiconductors_upper_and_lower_faces_from_the_field_in_its_middle_eV": [0.04, -0.13], "k_mesh": [4, 2, 1], "largest_force_eV_per_angstrom": 0.091, "relaxation_settled": true, "thickest_mixed_layer_angstrom": 0.0, "contact_atoms": 90, "contact_atoms_over_3.6_angstrom_from_the_semiconductors": 54, "structure_from_the_learned_potential": {"lattice_angstrom": [[8.308, 0.0, 0.0], [0.0, 12.462, 0.0], [0.696, -2.081, 38.116]], "species": ["Si", "Si", "Si", "Si", "Si", "Si", "Mo", "Mo", "Mo", "Mo", "Mo", "Mo", "Mo", "Mo", "Mo", "Mo", "Mo", "Mo", "Mo", "Mo", "Mo", "Mo", "Mo", "Mo", "As", "As", "As", "As", "As", "As", "In", "In", "In", "In", "In", "In", "As", "As", "As", "As", "As", "As", "Ga", "Ga", "Ga", "Ga", "Ga", "Ga", "As", "As", "As", "As", "As", "As", "In", "In", "In", "In", "In", "In", "As", "As", "As", "As", "As", "As", "Ga", "Ga", "Ga", "Ga", "Ga", "Ga", "As", "As", "As", "As", "As", "As", "In", "In", "In", "In", "In", "In", "As", "As", "As", "As", "As", "As", "Ga", "Ga", "Ga", "Ga", "Ga", "Ga", "As", "As", "As", "As", "As", "As", "In", "In", "In", "In", "In", "In", "As", "As", "As", "As", "As", "As", "Ga", "Ga", "Ga", "Ga", "Ga", "Ga", "As", "As", "As", "As", "As", "As", "Mo", "Mo", "Mo", "Mo", "Mo", "Mo", "Mo", "Mo", "Mo", "Mo", "Mo", "Mo", "Mo", "Mo", "Mo", "Mo", "Mo", "Mo", "Si", "Si", "Si", "Si", "Si", "Si", "Mo", "Mo", "Mo", "Mo", "Mo", "Mo", "Mo", "Mo", "Mo", "Mo", "Mo", "Mo", "Mo", "Mo", "Mo", "Mo", "Mo", "Mo", "Si", "Si", "Si", "Si", "Si", "Si", "Mo", "Mo", "Mo", "Mo", "Mo", "Mo", "Mo", "Mo", "Mo", "Mo", "Mo", "Mo", "Mo", "Mo", "Mo", "Mo", "Mo", "Mo"], "cartesian_positions_angstrom": [[2.097, 10.392, -15.566], [6.214, 10.381, -15.566], [4.86, 6.226, -15.54], [3.452, 2.087, -15.538], [7.629, 2.084, -15.529], [0.684, 6.231, -15.531], [4.202, 8.866, -14.692], [4.104, 11.905, -14.69], [1.436, 0.56, -14.681], [6.871, 7.749, -14.68], [6.981, 4.721, -14.642], [1.329, 3.592, -14.642], [8.309, 10.385, -13.95], [1.395, 8.317, -13.943], [6.913, 12.448, -13.943], [4.155, 4.152, -13.891], [5.532, 2.062, -13.899], [2.779, 6.246, -13.896], [5.687, 10.008, -12.946], [2.612, 10.769, -12.943], [2.871, 1.63, -12.934], [5.436, 6.684, -12.933], [0.153, 5.839, -12.948], [8.146, 2.472, -12.943], [7.64, 8.332, -12.243], [0.666, 12.449, -12.244], [2.1, 4.107, -12.175], [6.202, 4.207, -12.175], [4.814, 12.407, -12.178], [3.492, 8.368, -12.179], [6.27, 1.886, -10.51], [2.055, 6.424, -10.506], [2.162, 10.49, -10.221], [6.142, 10.293, -10.221], [2.132, 1.901, -10.234], [6.184, 6.428, -10.235], [0.018, 6.262, -8.732], [8.298, 2.059, -8.73], [4.266, 2.091, -8.708], [4.053, 6.225, -8.703], [8.307, 10.392, -8.697], [4.152, 10.388, -8.518], [0.037, 0.006, -7.3], [8.312, 4.158, -7.338], [8.278, 8.316, -7.301], [4.219, 12.505, -7.251], [4.158, 4.157, -7.306], [4.096, 8.273, -7.248], [6.288, 0.006, -5.912], [6.243, 4.162, -5.949], [6.206, 8.297, -5.932], [2.11, 12.474, -5.932], [2.073, 4.147, -5.95], [2.026, 8.303, -5.912], [6.231, 10.385, -4.323], [6.231, 2.077, -4.323], [6.231, 6.231, -4.323], [2.077, 10.385, -4.323], [2.077, 2.077, -4.323], [2.077, 6.231, -4.323], [0.0, 10.385, -2.726], [8.308, 2.077, -2.726], [8.308, 6.231, -2.726], [4.154, 10.385, -2.726], [4.154, 2.077, -2.726], [4.154, 6.231, -2.726], [0.0, 0.0, -1.363], [8.308, 4.154, -1.363], [8.308, 8.308, -1.363], [4.154, 12.462, -1.363], [4.154, 4.154, -1.363], [4.154, 8.308, -1.363], [6.231, 0.0, 0.0], [6.231, 4.154, 0.0], [6.231, 8.308, 0.0], [2.077, 12.462, 0.0], [2.077, 4.154, 0.0], [2.077, 8.308, 0.0], [6.231, 10.385, 1.597], [6.231, 2.077, 1.597], [6.231, 6.231, 1.597], [2.077, 10.385, 1.597], [2.077, 2.077, 1.597], [2.077, 6.231, 1.597], [0.0, 10.385, 3.195], [8.308, 2.077, 3.195], [8.308, 6.231, 3.195], [4.154, 10.385, 3.195], [4.154, 2.077, 3.195], [4.154, 6.231, 3.195], [0.0, 0.0, 4.557], [8.308, 4.154, 4.557], [8.308, 8.308, 4.557], [4.154, 12.462, 4.557], [4.154, 4.154, 4.557], [4.154, 8.308, 4.557], [6.232, -0.006, 5.988], [6.241, 4.164, 5.94], [6.222, 8.289, 5.94], [2.077, 12.456, 5.892], [2.072, 4.12, 5.896], [2.083, 8.33, 5.898], [2.072, 6.223, 7.428], [2.1, 10.408, 7.495], [2.049, 2.042, 7.494], [6.23, 6.226, 7.581], [6.29, 2.12, 7.579], [6.168, 10.33, 7.582], [0.029, 10.282, 9.089], [4.122, 2.149, 9.086], [0.066, 6.206, 9.123], [4.082, 6.221, 9.118], [4.076, 10.378, 9.244], [0.074, 2.059, 9.243], [3.37, 8.222, 10.447], [0.772, 4.204, 10.463], [8.181, 12.317, 10.484], [4.29, 0.12, 10.486], [3.754, 4.166, 10.574], [0.414, 8.261, 10.57], [5.644, 10.405, 12.379], [6.83, 2.05, 12.381], [2.751, 1.964, 12.413], [1.416, 10.493, 12.412], [8.303, 6.198, 12.457], [4.163, 6.258, 12.458], [1.941, 4.432, 12.875], [2.216, 8.022, 12.873], [7.522, 8.679, 13.044], [7.753, 12.116, 13.044], [4.713, 0.339, 13.046], [4.95, 3.779, 13.044], [7.603, 4.12, 14.025], [4.871, 8.333, 14.024], [0.674, 2.058, 14.054], [3.49, 10.394, 14.053], [6.235, 6.225, 14.057], [2.082, 12.458, 14.104], [0.649, 9.805, 14.807], [3.514, 2.654, 14.809], [3.371, 5.669, 14.814], [0.789, 6.788, 14.814], [6.168, 1.515, 14.846], [6.301, 10.945, 14.845], [2.771, 8.317, 15.643], [1.394, 4.142, 15.648], [5.521, 4.165, 15.674], [6.953, 8.295, 15.671], [8.296, 12.466, 15.704], [4.178, 12.46, 15.704], [4.83, 6.743, 16.515], [7.605, 2.6, 16.536], [2.076, 10.899, 16.548], [4.863, 9.854, 16.534], [7.636, 5.708, 16.516], [2.086, 1.559, 16.551], [3.461, 4.153, 17.401], [6.235, 12.461, 17.424], [0.7, 8.303, 17.396], [2.08, 6.227, 17.412], [4.846, 2.077, 17.42], [7.625, 10.381, 17.415], [6.232, 7.769, 18.25], [0.692, 3.623, 18.264], [3.462, 11.928, 18.27], [3.468, 8.83, 18.257], [6.233, 4.68, 18.259], [0.699, 0.533, 18.274], [-0.001, 6.228, 19.114], [2.772, 2.08, 19.138], [5.544, 10.384, 19.124], [4.162, 6.228, 19.119], [6.929, 2.08, 19.136], [1.392, 10.386, 19.127], [2.08, 4.677, 19.985], [4.852, 0.531, 20.001], [7.62, 8.83, 19.976], [2.079, 7.771, 19.979], [4.847, 3.621, 19.995], [7.618, 11.932, 19.993], [0.696, 2.076, 20.864], [3.466, 10.382, 20.84], [6.234, 6.226, 20.837], [7.619, 4.15, 20.856], [2.08, 12.461, 20.86], [4.85, 8.304, 20.839], [3.475, 5.699, 21.712], [6.246, 1.548, 21.729], [0.7, 9.857, 21.698], [0.69, 6.745, 21.697], [3.453, 2.598, 21.73], [6.225, 10.905, 21.715]]}, "structure_relaxed_in_r2scan": {"lattice_angstrom": [[8.308, 0.0, 0.0], [0.0, 12.462, 0.0], [0.696, -2.082, 38.152]], "species": ["Si", "Si", "Si", "Si", "Si", "Si", "Mo", "Mo", "Mo", "Mo", "Mo", "Mo", "Mo", "Mo", "Mo", "Mo", "Mo", "Mo", "Mo", "Mo", "Mo", "Mo", "Mo", "Mo", "As", "As", "As", "As", "As", "As", "In", "In", "In", "In", "In", "In", "As", "As", "As", "As", "As", "As", "Ga", "Ga", "Ga", "Ga", "Ga", "Ga", "As", "As", "As", "As", "As", "As", "In", "In", "In", "In", "In", "In", "As", "As", "As", "As", "As", "As", "Ga", "Ga", "Ga", "Ga", "Ga", "Ga", "As", "As", "As", "As", "As", "As", "In", "In", "In", "In", "In", "In", "As", "As", "As", "As", "As", "As", "Ga", "Ga", "Ga", "Ga", "Ga", "Ga", "As", "As", "As", "As", "As", "As", "In", "In", "In", "In", "In", "In", "As", "As", "As", "As", "As", "As", "Ga", "Ga", "Ga", "Ga", "Ga", "Ga", "As", "As", "As", "As", "As", "As", "Mo", "Mo", "Mo", "Mo", "Mo", "Mo", "Mo", "Mo", "Mo", "Mo", "Mo", "Mo", "Mo", "Mo", "Mo", "Mo", "Mo", "Mo", "Si", "Si", "Si", "Si", "Si", "Si", "Mo", "Mo", "Mo", "Mo", "Mo", "Mo", "Mo", "Mo", "Mo", "Mo", "Mo", "Mo", "Mo", "Mo", "Mo", "Mo", "Mo", "Mo", "Si", "Si", "Si", "Si", "Si", "Si", "Mo", "Mo", "Mo", "Mo", "Mo", "Mo", "Mo", "Mo", "Mo", "Mo", "Mo", "Mo", "Mo", "Mo", "Mo", "Mo", "Mo", "Mo"], "cartesian_positions_angstrom": [[2.115, 10.409, -15.62], [6.197, 10.366, -15.621], [4.878, 6.226, -15.582], [3.435, 2.086, -15.58], [7.642, 2.106, -15.59], [0.67, 6.21, -15.593], [4.208, 8.872, -14.717], [4.101, 11.9, -14.712], [1.419, 0.556, -14.718], [6.892, 7.758, -14.719], [6.992, 4.719, -14.65], [1.325, 3.601, -14.654], [8.31, 10.388, -14.007], [1.405, 8.328, -14.012], [6.907, 12.447, -14.013], [4.155, 4.157, -13.94], [5.522, 2.058, -13.961], [2.79, 6.256, -13.962], [5.727, 10.036, -13.005], [2.581, 10.739, -13.004], [2.85, 1.636, -12.973], [5.466, 6.679, -12.972], [0.3, 5.952, -12.997], [8.014, 2.364, -12.998], [7.649, 8.343, -12.289], [0.661, 12.435, -12.289], [2.114, 4.102, -12.236], [6.195, 4.209, -12.237], [4.799, 12.442, -12.236], [3.517, 8.334, -12.238], [6.5, 1.924, -10.473], [1.812, 6.388, -10.471], [2.158, 10.456, -10.259], [6.152, 10.317, -10.26], [2.254, 1.938, -10.236], [6.057, 6.374, -10.236], [-0.135, 6.227, -8.644], [8.445, 2.082, -8.646], [4.397, 2.094, -8.72], [3.914, 6.217, -8.719], [8.309, 10.386, -8.7], [4.156, 10.387, -8.541], [0.083, 0.002, -7.291], [8.309, 4.154, -7.266], [8.227, 8.307, -7.292], [4.251, 12.512, -7.271], [4.154, 4.155, -7.326], [4.059, 8.262, -7.271], [6.316, 0.002, -5.916], [6.219, 4.158, -5.927], [6.159, 8.302, -5.924], [2.15, 12.469, -5.924], [2.09, 4.15, -5.927], [1.994, 8.306, -5.916], [6.231, 10.385, -4.323], [6.231, 2.077, -4.323], [6.231, 6.231, -4.323], [2.077, 10.385, -4.323], [2.077, 2.077, -4.323], [2.077, 6.231, -4.323], [0.0, 10.385, -2.726], [8.308, 2.077, -2.726], [8.308, 6.231, -2.726], [4.154, 10.385, -2.726], [4.154, 2.077, -2.726], [4.154, 6.231, -2.726], [0.0, 0.0, -1.363], [8.308, 4.154, -1.363], [8.308, 8.308, -1.363], [4.154, 12.462, -1.363], [4.154, 4.154, -1.363], [4.154, 8.308, -1.363], [6.231, 0.0, 0.0], [6.231, 4.154, 0.0], [6.231, 8.308, 0.0], [2.077, 12.462, 0.0], [2.077, 4.154, 0.0], [2.077, 8.308, 0.0], [6.231, 10.385, 1.597], [6.231, 2.077, 1.597], [6.231, 6.231, 1.597], [2.077, 10.385, 1.597], [2.077, 2.077, 1.597], [2.077, 6.231, 1.597], [0.0, 10.385, 3.195], [8.308, 2.077, 3.195], [8.308, 6.231, 3.195], [4.154, 10.385, 3.195], [4.154, 2.077, 3.195], [4.154, 6.231, 3.195], [0.0, 0.0, 4.557], [8.308, 4.154, 4.557], [8.308, 8.308, 4.557], [4.154, 12.462, 4.557], [4.154, 4.154, 4.557], [4.154, 8.308, 4.557], [6.232, -0.002, 5.982], [6.244, 4.17, 5.939], [6.219, 8.289, 5.94], [2.077, 12.46, 5.88], [2.07, 4.121, 5.891], [2.084, 8.338, 5.892], [2.077, 6.229, 7.418], [2.108, 10.42, 7.493], [2.05, 2.038, 7.491], [6.232, 6.229, 7.59], [6.332, 2.121, 7.578], [6.133, 10.337, 7.579], [0.011, 10.35, 9.049], [4.147, 2.103, 9.047], [0.079, 6.264, 9.117], [4.077, 6.188, 9.115], [4.055, 10.338, 9.266], [0.103, 2.116, 9.263], [3.202, 8.162, 10.412], [0.957, 4.288, 10.412], [8.169, 12.358, 10.489], [4.304, 0.095, 10.488], [3.88, 4.099, 10.583], [0.292, 8.352, 10.585], [5.655, 10.401, 12.403], [6.82, 2.058, 12.405], [2.742, 1.99, 12.417], [1.422, 10.468, 12.416], [8.273, 6.164, 12.447], [4.202, 6.297, 12.446], [1.922, 4.481, 12.963], [2.234, 7.966, 12.962], [7.544, 8.664, 13.052], [7.801, 12.133, 13.069], [4.672, 0.329, 13.067], [4.931, 3.796, 13.049], [7.593, 4.12, 14.072], [4.88, 8.336, 14.07], [0.672, 2.063, 14.076], [3.496, 10.396, 14.07], [6.235, 6.226, 14.098], [2.083, 12.462, 14.126], [0.655, 9.804, 14.809], [3.514, 2.654, 14.807], [3.384, 5.666, 14.788], [0.776, 6.785, 14.794], [6.166, 1.514, 14.84], [6.308, 10.949, 14.838], [2.759, 8.301, 15.673], [1.406, 4.155, 15.681], [5.503, 4.151, 15.704], [6.968, 8.308, 15.697], [8.281, 12.458, 15.728], [4.194, 12.462, 15.729], [4.823, 6.741, 16.542], [7.592, 2.593, 16.556], [2.076, 10.895, 16.556], [4.88, 9.865, 16.555], [7.646, 5.711, 16.54], [2.094, 1.565, 16.56], [3.463, 4.151, 17.419], [6.238, 12.46, 17.446], [0.701, 8.303, 17.411], [2.082, 6.227, 17.429], [4.846, 2.073, 17.449], [7.629, 10.384, 17.444], [6.235, 7.766, 18.246], [0.686, 3.625, 18.266], [3.468, 11.921, 18.275], [3.476, 8.831, 18.252], [6.236, 4.685, 18.261], [0.704, 0.543, 18.276], [0.005, 6.223, 19.118], [2.774, 2.078, 19.137], [5.546, 10.384, 19.132], [4.16, 6.222, 19.122], [6.927, 2.077, 19.142], [1.394, 10.387, 19.124], [2.084, 4.675, 19.988], [4.844, 0.535, 20.008], [7.62, 8.835, 19.975], [2.087, 7.772, 19.975], [4.858, 3.618, 19.997], [7.621, 11.935, 19.999], [0.699, 2.077, 20.832], [3.465, 10.385, 20.817], [6.239, 6.224, 20.817], [7.62, 4.152, 20.851], [2.083, 12.462, 20.853], [4.852, 8.303, 20.83], [3.49, 5.697, 21.698], [6.262, 1.569, 21.723], [0.704, 9.855, 21.686], [0.694, 6.754, 21.683], [3.442, 2.584, 21.721], [6.215, 10.909, 21.702]]}}], "notes_on_the_results": {"notes": ["in cell 1 the two interfaces together are rich in the semiconductor's anions, as the search could choose among a face's endings and add atoms; a real contact with fewer to draw on could have another barrier", "at electron barriers under 0.17 eV the Fermi level is inside r²SCAN's own conduction band, whose electrons may hold the barrier up", "the search could add or remove atoms at the chemical potentials given, as if from a reservoir, and the interface energy includes what that gained; had the two crystals been their only source, with pure elements left over or the alloy's proportions shifted, the same cells would give 1.66 J/m², or less if those elements reacted in turn", "along (001) this ordered alloy is a stack of pure planes, and the search tried only three of each face's four endings, so which parent compound's layer meets the contact, and a surplus of up to a plane, may come from that limit or from only a slight preference", "the calculated gap is 0.2 to 0.4 eV narrower than the measured one"]}, "run_times": ["structure search with the learned potential PET-MAD, 2 runs (188 to 192 atoms): 639 to 886 s each on 16 vCPUs (AMD EPYC, Intel Xeon).", "r²SCAN relaxation in our DFT code (192 atoms): 254 s on 60 vCPUs (AMD EPYC).", "r²SCAN single point in our DFT code (192 atoms): 631 s on 60 vCPUs (Intel Xeon)."]}